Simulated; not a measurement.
{"formula": "C3H3IO2", "space_group": "Cmce", "property": "relaxed structure and formation energy", "method": {"name": "r²SCAN+rVV10", "program": "dft", "known_error": "On molecular and organic crystals with hydrogen in our tests, none with a Hubbard U, it put 14 formation energies 0.1 eV per atom below their measured enthalpies, and made volumes 5% too small, on average. Its competing phases and elements may have used any of our builds. Put on one zero, their energies agreed within 0.13 meV per atom in nine of ten, but about one magnetic run in fifty ended in another state."}, "notes": ["The values with spin–orbit coupling rest on a further run, with no atom moved. All the others leave it out.", "The hull is built from a list of measured and predicted phases of these elements, in the same method. Most of those were relaxed by a learned potential and then loosely by DFT, which in a few left the potential's cell as it was.", "The formation energy leaves out zero-point energy, which matters with so much hydrogen.", "The cohesive energy is relative to free atoms, and not to free molecules.", "An organic compound can lie far above the hull and still keep, since its bonds change only over high barriers.", "The groups are judged by their atoms' distances, and leave out bonds to metals.", "A label such as C1 counts that element's sites, in the structure's order.", "The formation energy is relative to graphite, H₂ molecules, O₂ molecules and solid I₂.", "Our list of phases has no other structure of this formula, so none was compared.", "In a crystal of molecules, the gap in r²SCAN+rVV10 was typically 35 to 45% narrower than by G₀W₀ in our tests.", "With spin–orbit coupling a gap in r²SCAN+rVV10 is usually too narrow, so it needn't be nearer the real one than the gap without."], "values": {"formation_energy_eV_per_atom": -0.403, "energy_above_hull_meV_per_atom": 246, "cohesive_energy_eV_per_atom": 4.55, "band_gap_eV": 2.84, "gap_is_direct": false, "least_direct_gap_eV": 2.88, "density_g_per_cm3": 2.8, "volume_Å3_per_atom": 13.05, "magnetic_order": "none", "formation_energy_with_spin_orbit_eV_per_atom": -0.4, "band_gap_with_spin_orbit_eV": 2.63, "least_direct_gap_with_spin_orbit_eV": 2.64, "covalent_groups_of_non_metals_per_formula_unit": {"C3H3IO2": 1}, "dimensions_of_bonding": 0, "is_polar": false, "nearest_neighbours_Å": {"H–O": 1.01, "C–H": 1.08, "C–O": 1.24, "C–I": 2.07}, "neighbours": {"C1": "1 H at 1.08 Å, 1 C at 1.33 Å and 1 I at 2.07 Å (C–C–I 123°)", "C2": "2 O at 1.24 and 1.31 Å (124° apart) and 1 C at 1.47 Å", "C3": "1 H at 1.08 Å and 2 C at 1.33 and 1.47 Å (C–C–C 121°)", "H1 and H2": "1 C at 1.08 Å", "H3": "1 O at 1.01 Å, facing 1 O at 1.59 Å (O–H···O 178°)", "O1": "1 C at 1.24 Å", "O2": "1 H at 1.01 Å and 1 C at 1.31 Å", "I": "1 C at 2.07 Å"}, "lowest_mixture_of_other_formulas": [{"formula": "H2O", "space_group": "R-3", "share_of_atoms": 0.5, "formation_energy_eV_per_atom": -1.067, "structure_is_from": "the Materials Project"}, {"formula": "C", "share_of_atoms": 0.306}, {"formula": "I2", "share_of_atoms": 0.111}, {"formula": "CO2", "space_group": "Pa-3", "share_of_atoms": 0.083, "formation_energy_eV_per_atom": -1.384, "structure_is_from": "the Materials Project"}], "energy_above_that_mixture_meV_per_atom": 246}, "measured": ["Measured at 213 K: a = 6.485 Å, b = 5.637 Å and c = 27.519 Å (Cotton et al., Journal of the American Chemical Society, 2003; COD 4113694). The relaxed volume is 6.6% smaller. In the measured cell, the relaxed fractional coordinates put every atom but H within 0.04 Å of its measured place, and every H within 0.23 Å. A measured place of H is often rough, above all where it was found with X-rays, which hardly see H and put it too near the atom that it is bonded to.", "Measured: volume 13.97 Å³/atom (213 K, diffraction)."], "structure": {"cell": {"a": 6.166, "b": 5.569, "c": 27.361}, "sites": [["C", "8f", 0, 0.0671, 0.1267], ["C", "8f", 0, 0.1152, 0.5651], ["C", "8f", 0, 0.1994, 0.616], ["H", "8f", 0, 0.0744, 0.9005], ["H", "8f", 0, 0.0596, 0.6436], ["H", "8f", 0, 0.2091, 0.4979], ["O", "8f", 0, 0.1023, 0.444], ["O", "8f", 0, 0.2168, 0.0316], ["I", "8f", 0, 0.0647, 0.8023]], "relaxed_in": "r²SCAN+rVV10", "before_relaxation": {"source": "a measured one from the Crystallography Open Database", "space_group": "Cmce", "cell": {"a": 6.485, "b": 5.637, "c": 27.519}, "sites": [["C", "8f", 0, 0.0687, 0.127], ["C", "8f", 0, 0.1154, 0.5652], ["C", "8f", 0, 0.2036, 0.6162], ["H", "8f", 0, 0.0538, 0.8983], ["H", "8f", 0, 0.091, 0.6383], ["H", "8f", 0, 0.214, 0.5053], ["O", "8f", 0, 0.0967, 0.4433], ["O", "8f", 0, 0.2177, 0.0323], ["I", "8f", 0, 0.0623, 0.8025]]}}, "notes_on_the_results": {"notes": ["DFT reaches this structure both by itself and after a learned potential has taken the relaxation's first steps. No distortion of lower symmetry was looked for, except any that an order of spins or orbitals brings, so the crystal may be unstable against one.", "Its volume ends 7% smaller than in the measured structure from which it began. The calculation leaves out thermal and zero-point expansion.", "The strongest bonds, judged by their lengths, form separate C₃H₃O₂I groups, and the shortest contact between those is H–O at 1.59 Å. Between atoms other than H it is O–O at 2.60 Å.", "The relaxed crystal is itself among the listed phases, and the Materials Project or the COD lists a sample in its space group.", "No moments survive from a start with parallel spins.", "The band gap is indirect, from a point near k = (0.29, 0.29, 0) to Γ. The least direct gap lies at a point near k = (0.08, 0, 0). Here k is in the reciprocal axes of the conventional cell."]}, "run_times": {"relaxation_and_ground_state": ["The learned potential PET-MAD, first guess at the structure, which DFT may not use (36 atoms): 21 s on 4 vCPUs (AMD EPYC).", "r²SCAN+rVV10 single point, 2 runs (36 atoms, 24 k-points, spin-polarised): 8 to 12 s each on 16 vCPUs (AMD EPYC).", "r²SCAN+rVV10 single point (36 atoms, 25 k-points): 14 s on 4 vCPUs (AMD EPYC).", "r²SCAN+rVV10 relaxation, 5 runs (36 atoms): from 8 s (32 k-points, 2 steps) to 20 s (24 k-points, 11 steps) on 16 vCPUs (AMD EPYC), summing to 61 s.", "r²SCAN+rVV10 single point with band energies, 3 runs (36 atoms, 32 k-points): from 7 s (bands at 10 k-points) to 13 s (bands at 55 k-points) on 16 vCPUs (AMD EPYC), summing to 29 s.", "r²SCAN+rVV10+SOC single point with band energies, 2 runs (36 atoms, 25 k-points): 17 s (bands at 14 k-points) and 18 s (with a search for the band edges over many further k-points) on 16 vCPUs (AMD EPYC).", "Together these used 41 vCPU-minutes."]}}